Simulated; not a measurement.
{"formula": "Ba5SnS6", "space_group": "C2/m", "property": "electronic permittivity and Born charges", "method": {"name": "HSE06 perturbation theory, with the ions held, on the structure from r²SCAN+rVV10", "program": "dft", "known_error": "In our tests of HSE06 on 19 crystals without moments, the electronic permittivity was typically 2% from the measured one, and at worst 35% too low."}, "notes": ["The indices and the reflectance, at normal incidence, hold well below the gap and above the vibrations, and the polarisability is by Clausius and Mossotti's relation. A single permittivity is a mean over directions, and the single index and the reflectance follow from the mean electronic permittivity. The principal indices are listed lowest first, and the birefringence is their spread.", "Tensors have x along a and y in the plane of a and b, and a Born tensor is that of the atom at its site's listed position, with a row for each direction of the field. An element's sites are numbered in the structure's order.", "The values leave out spin–orbit coupling.", "The remaining notes are on the crystal's structure and ground state.", "The gap in r²SCAN+rVV10 is typically 20 to 30% too narrow, by our tests."], "caution": "Some of these results are doubtful; see the notes after them.", "structure": {"cell": {"a": 7.722, "b": 13.371, "c": 7.716, "beta": 109.48}, "sites": [["Ba", "2a", 0, 0, 0], ["Ba", "4g", 0, 0.3341, 0], ["Ba", "4h", 0, 0.1668, 0.5], ["Sn", "2d", 0, 0.5, 0.5], ["S", "4i", 0.2583, 0, 0.744], ["S", "8j", 0.2431, 0.3384, 0.7445]], "relaxed_in": "r²SCAN+rVV10", "starting_structure": "a calculated one from the Alexandria database"}, "values": {"electronic_permittivity": 5.11, "refractive_index": 2.26, "principal_refractive_indices": [2.258, 2.259, 2.264], "birefringence": 0.006, "reflectance_below_the_gap": 0.149, "electronic_polarisability_Å3_per_formula_unit": 51.8, "electronic_permittivity_tensor": [[5.1, 0, -0.01], [0, 5.1, 0], [-0.01, 0, 5.12]], "born_charges_e": [{"site": "Ba1", "mean": 2.64, "tensor": [[2.84, 0, 0.13], [0, 2.17, 0], [0.12, 0, 2.9]]}, {"site": "Ba2", "mean": 2.63, "tensor": [[2.33, 0, -0.06], [0, 2.67, 0], [-0.06, 0, 2.9]]}, {"site": "Ba3", "mean": 2.52, "tensor": [[2.72, 0, 0.01], [0, 2.72, 0], [0, 0, 2.13]]}, {"site": "Sn", "mean": 3.6, "tensor": [[3.58, 0, -0.01], [0, 3.56, 0], [-0.01, 0, 3.65]]}, {"site": "S1", "mean": -2.77, "tensor": [[-3.05, 0, 0.44], [0, -2.48, 0], [0.43, 0, -2.76]]}, {"site": "S2", "mean": -2.75, "tensor": [[-2.6, 0.26, -0.23], [0.23, -2.88, 0.39], [-0.21, 0.37, -2.77]]}]}, "ground_state": {"method": "r²SCAN+rVV10", "program": "dft", "energy_above_hull_meV_per_atom": 55, "magnetic_order": "none"}, "notes_on_the_results": {"notes": ["The field's k-mesh was a little too coarse. So the response is corrected by two thirds of the change that r²SCAN shows from that mesh to a converged one, since HSE06's electronic permittivity changed by about that share in our tests. Uncorrected, its mean is 5.02.", "The structure's stability wasn't tested in HSE06. In r²SCAN+rVV10 a vibration at Γ is imaginary, at 44i cm⁻¹."]}, "run_times": {"this_property": ["HSE06 single point (12 atoms, 18 k-points): 45 s on 16 vCPUs (Intel Xeon).", "HSE06 DFPT permittivity and Born charges with their ground state (12 atoms, 18 k-points): 17 min on 16 vCPUs (AMD EPYC).", "r²SCAN DFPT permittivity and Born charges with their ground state, 2 runs (12 atoms): 82 s (18 k-points) and 3.4 min (36 k-points, 48-point k-mesh for the field's response in a reduced basis) on 16 vCPUs.", "Together these used 6.0 vCPU-hours."]}}